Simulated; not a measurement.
{"formula": "V3Co2Ga2", "space_group": "R-3m", "property": "orbital make-up of the electronic states", "method": {"name": "r²SCAN, with Löwdin's projections of the states", "program": "our DFT code", "known_error": "In our tests on 61 crystals, our DFT code and VASP agreed within 0.05 eV on a centre and 1 point on a share nine times in ten, but another choice of orbitals often changes a share by 10 to 60% of itself, and typically moves a centre by 0.1 eV, or by 0.3 for an early metal's d and 0.7 for a metal's p."}, "notes": ["Our DFT code projects the states on free atoms' orbitals, made orthogonal by Löwdin's method, and our own script averages over energy, so counts and shares are approximate.", "A shell's centre is the mean energy of the middle 80% of its filled states, over all its element's atoms, and its marks are the means around their 10% and 90% points. Its count includes its share of the bonds, so a formally empty shell has one too.", "Energies are from the Fermi level, and states are counted down to −12 eV, or −17 for V 3d, Ga 4s and Ga 4p. A shell may have gaps between its marks, so its centre is a mean and needn't be a level. Weight in a distant band can pull a mark far out, and the centre too.", "Densities of states are of both spins, and are converged to about 5%, except beside narrow peaks and in dips. Those at the Fermi level are averaged over about 0.1 eV, so beside a steep edge they take in its tail.", "The rest of the states lies in shells that aren't named, such as most elements' outer s, or in no orbital, as between the atoms. Most metals' empty p shells aren't projected on, so their neighbours' counts and shares take in part of that weight.", "The remaining notes are on the crystal's structure and ground state.", "r²SCAN puts the magnetic metals Cr, Fe and Co too low in energy beside many of their compounds, so one that has been made can seem unstable, most of all where that element is among its competing phases.", "r²SCAN can give a metal moments that are too large, or that the real one lacks, and can choose the wrong order."], "structure": {"cell": {"a": 4.136, "c": 17.858}, "sites": [["V", "3a", 0, 0, 0], ["V", "6c", 0, 0, 0.1505], ["Co", "6c", 0, 0, 0.2847], ["Ga", "6c", 0, 0, 0.4222]], "relaxed_in": "r²SCAN", "starting_structure": "a calculated one from the Alexandria database"}, "values": {"filled_shells": {"V 3d": {"electrons_per_atom": 4.0, "centre_eV": -1.61, "lower_mark_eV": -4.1, "upper_mark_eV": -0.3}, "Co 3d": {"electrons_per_atom": 7.9, "centre_eV": -2.18, "lower_mark_eV": -3.7, "upper_mark_eV": -0.8}, "Ga 4s": {"electrons_per_atom": 1.2, "centre_eV": -7.54, "lower_mark_eV": -9.3, "upper_mark_eV": -3.7}, "Ga 4p": {"electrons_per_atom": 2.7, "centre_eV": -3.47, "lower_mark_eV": -6.3, "upper_mark_eV": -1.1}}, "states_at_the_fermi_level_per_eV_per_atom": 0.6, "mean_states_per_eV_per_atom_in_ranges_from_the_fermi_level": {"−1.5 to 0 eV": 1.07, "−0.3 to 0 eV": 1.06, "0 to 0.3 eV": 0.35, "0 to 1.5 eV": 0.78}, "shares_at_the_fermi_level_percent": {"V 3d": 63, "Co 3d": 24, "Ga 4p": 8, "Ga 4s": 1, "the rest": 4}, "states_at_the_fermi_level_per_eV_per_atom_of_its_element": {"V 3d": 0.88, "Co 3d": 0.5, "Ga 4s": 0.015, "Ga 4p": 0.18}}, "ground_state": {"method": "r²SCAN", "program": "our DFT code", "energy_above_hull_meV_per_atom": 96, "magnetic_order": "antiferromagnetic"}, "notes_on_the_results": {"notes": ["Within 1.5 eV of the Fermi level the density of states, per eV and atom and averaged over about 0.1 eV, is highest (1.43) at the lower end of that range. Within 1.5 eV of the Fermi level it is lowest (0.21) at +0.35 eV."]}, "run_times": {"this_property": ["Our DFT code, r²SCAN single point with density of states (14 atoms, 10×10×10 k-mesh, 18×18×18 k-mesh for the density of states, spin-polarised): 2.2 min on 16 vCPUs (Intel Xeon)."]}}